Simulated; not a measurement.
{"formula": "Na2TlCeBr6", "space_group": "R3", "property": "orbital make-up of the electronic states", "method": {"name": "r²SCAN+U (U = 1 eV on Ce), with Löwdin's projections of the states", "program": "dft", "known_error": "We haven't tested it with a U on an f shell, and without a U another choice of orbitals often changes a share by 10 to 60% of itself, and typically moves a centre by 0.1 eV, or by 0.3 for an early metal's d and 0.7 for a metal's p."}, "notes": ["The DFT code projects the states on free atoms' orbitals, made orthogonal by Löwdin's method, and our own script averages over energy, so counts and shares are approximate.", "A shell's centre is the mean energy of the middle 80% of its filled states, over all its element's atoms, and its marks are the means around their 10% and 90% points. Its count includes its share of the bonds, so a formally empty shell has one too.", "Energies are from the valence-band top, and states are counted down to −12 eV, or −17 for Tl 6s, Tl 6p, Ce 5d and Br 4p. A shell may have gaps between its marks, so its centre is a mean and needn't be a level. Weight in a distant band can pull a mark far out, and the centre too.", "The U lowers the filled states of the shell that it acts on and raises the empty ones, so these figures depend on its size.", "The shares of the highest filled and the lowest empty state are means over any states that are degenerate with them. Those within 0.3 eV can differ, since a flatter band nearby can outweigh that state.", "The rest of the states lies in shells that aren't named, such as most elements' outer s, or in no orbital, as between the atoms. Most metals' empty p shells aren't projected on, so their neighbours' counts and shares take in part of that weight.", "The d shell of Ce is wide enough to take in part of the neighbours' states, so its weight in the filled states can be too high.", "These states are calculated without spin–orbit coupling, which would split Br 4p, Ce 4f and Tl 6p.", "The remaining notes are on the crystal's structure and ground state.", "In our tests on UO₂, CeO₂ and CeF₃, the gap in r²SCAN+U was about 1 to 3 eV too narrow (against the measured gaps in Chen and Kaltsoyannis, J. Phys. Chem. C 126, 11426, 2022; Lukens et al., Chemical Science, 2023; and Itoh et al., Journal of Luminescence, 2009).", "r²SCAN+U can choose the wrong magnetic order, or give one to a crystal that really has none."], "caution": "The crystal's structure or ground state is in some doubt; see the notes after the results.", "values": {"filled_shells": {"Tl 6s": {"electrons_per_atom": 2.0, "centre_eV": -3.99, "lower_mark_eV": -4.9, "upper_mark_eV": -0.9}, "Tl 6p": {"electrons_per_atom": 0.7, "centre_eV": null, "lower_mark_eV": null, "upper_mark_eV": -1.8}, "Ce 5d": {"electrons_per_atom": 1.6, "centre_eV": null, "lower_mark_eV": null, "upper_mark_eV": -2.0}, "Ce 4f": {"electrons_per_atom": 1.2, "centre_eV": -0.12, "lower_mark_eV": -1.7, "upper_mark_eV": 0.0}, "Br 4p": {"electrons_per_atom": 5.5, "centre_eV": -2.2, "lower_mark_eV": -3.1, "upper_mark_eV": -1.5}}, "shares_within_0.3_eV_of_the_valence_band_top_percent": {"Ce 4f": 100}, "shares_within_0.3_eV_of_the_conduction_band_bottom_percent": {"Ce 4f": 96, "Br 4p": 3, "the rest": 1}, "shares_of_the_highest_filled_state_percent": {"Ce 4f": 99}, "shares_of_the_lowest_empty_state_percent": {"Ce 4f": 96, "Br 4p": 2, "Tl 6p": 1, "the rest": 1}, "other_spins_edge_below_the_valence_band_top_eV": 0.79, "other_spins_edge_above_the_conduction_band_bottom_eV": 0.85, "top_and_bottom_have_opposite_spins": false}, "structure": {"cell": {"a": 7.614, "c": 20.669}, "sites": [["Na", "3a", 0, 0, 0], ["Na", "3a", 0, 0, 0.4874], ["Tl", "3a", 0, 0, 0.1991], ["Ce", "3a", 0, 0, 0.6818], ["Br", "9b", 0.0109, 0.3412, 0.7513], ["Br", "9b", 0.0177, 0.6123, 0.2558]], "relaxed_in": "r²SCAN+U (U = 1 eV on Ce)", "starting_structure": "a calculated one from the Alexandria database"}, "ground_state": {"method": "r²SCAN+U", "program": "dft", "energy_above_hull_meV_per_atom": 33, "magnetic_order": "ferromagnetic", "kind_of_order_is_decided_in_this_method": false}, "notes_on_the_results": {"notes": ["Part of Tl 6p lies far down, among the s bands, which pull its lower mark down to −14.3 eV, and can pull its centre too, which comes out at −4.26 eV, so neither is given as a value.", "Part of Ce 5d lies far down, among the s bands, which pull its lower mark down to −13.7 eV, and can pull its centre too, which comes out at −3.74 eV, so neither is given as a value.", "The remaining notes are on the crystal's structure and ground state.", "The magnetic order is undecided, since the lowest states are too close to rank with confidence. The spins lie 7.6 Å or more apart and hardly couple, so they would be paramagnetic at all but the lowest temperatures.", "The electrons with a U may settle in several states, and this is the lowest that a search found in this cell."]}, "run_times": {"this_property": ["r²SCAN+U single point with density of states (10 atoms, 4×4×4 k-mesh, 9×9×9 k-mesh for the density of states, spin-polarised): 1.8 min on 16 vCPUs (Intel Xeon)."]}}